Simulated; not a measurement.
{"formula": "CsVN2", "space_group": "Fd-3m", "property": "phonon spectrum", "method": {"name": "harmonic phonons by finite displacements in r²SCAN", "program": "The DFT code for the forces and phonopy 4.13 for the interpolation, with our own scripts for the force constants and sums", "known_error": "In our tests of r²SCAN on insulators without moments, the highest optical frequency at Γ, without any longitudinal shift, was typically 1.3% from the measured one (91 crystals) and the entropy at 298 K 1.2% (62), with nine in ten within about 6 and 4%, but one soft polar mode was 30% too low."}, "notes": ["The force constants are from frozen waves at 6 distinct wavevectors, on a superlattice that is at least 16 Å across.", "The LO–TO splitting is from Born charges and ε∞ found by perturbation theory with r²SCAN.", "The sums over the modes are given whether or not the crystal survives to each temperature, and leave out anharmonicity and thermal expansion.", "An instability between the calculated wavevectors could be missed, as could a weak one to a uniform strain.", "The Debye temperature is that of a Debye spectrum with the same mean frequency, and can lie far from the usual one, which rests on the sound waves.", "The dispersion's lines are in the reciprocal axes of the conventional cell, and run from Γ up to the wave that doubles the primitive cell. A point with * is interpolated, which is least sure for the lowest branches, and can make a real mode imaginary. At ζ = 0 the longitudinal modes have their shift for that direction."], "values": {"has_imaginary_modes": false, "highest_frequency_cm-1": 1036, "optical_frequencies_at_gamma_cm-1": [92, 92, 92, 96, 96, 96, 125, 125, 125, 384, 384, 394, 394, 394, 464, 464, 464, 480, 480, 480, 1036], "frequencies_at_zone_boundary_cm-1": {"X": [41, 41, 80, 80, 100, 100, 102, 102, 252, 252, 283, 283, 289, 289, 290, 290, 447, 447, 514, 514, 634, 634, 1002, 1002], "L": [52, 52, 62, 75, 75, 97, 110, 110, 127, 263, 270, 270, 285, 285, 305, 395, 395, 498, 498, 501, 556, 556, 966, 1025]}, "dispersion_cm-1": {"(ζ, 0, 0)": {"ζ = 0": [0, 0, 0, 92, 92, 95, 96, 96, 96, 125, 125, 125, 384, 384, 394, 394, 407, 464, 464, 480, 480, 480, 893, 1036], "ζ = 1/4*": [34, 34, 48, 84, 84, 95, 105, 105, 115, 135, 135, 145, 378, 379, 387, 387, 413, 476, 478, 478, 509, 509, 908, 1035], "ζ = 1/2": [49, 49, 67, 80, 80, 91, 111, 111, 169, 169, 171, 190, 358, 358, 360, 363, 425, 467, 499, 499, 574, 574, 942, 1030], "ζ = 3/4*": [45, 45, 74, 86, 89, 89, 109, 109, 215, 215, 234, 241, 318, 318, 330, 333, 438, 456, 510, 510, 620, 620, 976, 1019], "ζ = 1": [41, 41, 80, 80, 100, 100, 102, 102, 252, 252, 283, 283, 289, 289, 290, 290, 447, 447, 514, 514, 634, 634, 1002, 1002]}, "(ζ, ζ, 0)": {"ζ = 0": [0, 0, 0, 92, 92, 95, 96, 96, 96, 125, 125, 125, 384, 384, 394, 394, 407, 464, 464, 480, 480, 480, 893, 1036], "ζ = 1/4*": [35, 44, 59, 85, 93, 96, 101, 112, 127, 138, 142, 175, 359, 374, 390, 393, 393, 473, 487, 499, 501, 538, 930, 1033], "ζ = 1/2": [41, 48, 66, 87, 98, 102, 103, 153, 179, 179, 179, 276, 278, 349, 372, 374, 380, 463, 499, 523, 568, 651, 964, 1024], "ζ = 3/4*": [42, 46, 75, 82, 99, 101, 109, 164, 216, 221, 224, 234, 309, 316, 335, 347, 403, 450, 511, 524, 622, 677, 988, 1012], "ζ = 1": [41, 41, 80, 80, 100, 100, 102, 102, 252, 252, 283, 283, 289, 289, 290, 290, 447, 447, 514, 514, 634, 634, 1002, 1002]}, "(ζ, ζ, ζ)": {"ζ = 0": [0, 0, 0, 92, 92, 95, 96, 96, 96, 125, 125, 125, 384, 384, 394, 394, 407, 464, 464, 480, 480, 480, 893, 1036], "ζ = 1/8*": [28, 28, 46, 89, 90, 90, 101, 101, 113, 125, 140, 140, 378, 378, 395, 395, 397, 475, 475, 485, 491, 491, 913, 1036], "ζ = 1/4*": [42, 42, 60, 86, 86, 94, 108, 108, 126, 156, 179, 179, 357, 357, 373, 395, 395, 489, 489, 494, 523, 523, 946, 1034], "ζ = 3/8*": [49, 49, 61, 80, 80, 97, 110, 110, 127, 217, 228, 228, 323, 323, 338, 395, 395, 496, 496, 499, 548, 548, 962, 1029], "ζ = 1/2": [52, 52, 62, 75, 75, 97, 110, 110, 127, 263, 270, 270, 285, 285, 305, 395, 395, 498, 498, 501, 556, 556, 966, 1025]}}, "density_of_states": {"bin_width_cm-1": 100, "percent_of_modes": [23, 18, 12, 16, 8, 10, 5, 0, 0, 4, 4]}, "mean_frequency_cm-1": 331, "mean_frequency_by_element_cm-1": {"Cs": 76, "V": 378, "N": 434}, "debye_temperature_of_the_mean_frequency_K": 634, "widest_gap_cm-1": 210, "branch_groups": [{"branches": 22, "range_cm-1": [0, 683], "kinetic_energy_percent": {"N": 46, "Cs": 27, "V": 27}}, {"branches": 2, "range_cm-1": [893, 1036], "kinetic_energy_percent": {"N": 92}}], "zero_point_energy_meV_per_atom": 61.5, "vibrational_free_energy_meV_per_atom": {"50 K": 61, "100 K": 58, "200 K": 43, "298 K": 21, "600 K": -85, "1000 K": -280}, "vibrational_entropy_J_per_K_mol_atoms": {"50 K": 3.5, "100 K": 9.0, "200 K": 18.3, "298 K": 25.5, "600 K": 40.6, "1000 K": 52.7}, "isochoric_heat_capacity_J_per_K_mol_atoms": {"50 K": 5.7, "100 K": 10.5, "200 K": 16.4, "298 K": 19.6, "600 K": 23.1, "1000 K": 24.2}, "isochoric_specific_heat_at_298_K_J_per_g_K": 0.37, "mean_on_site_force_constant_N_per_m": {"Cs": 50, "V": 533, "N": 220}, "rms_displacement_along_one_axis_at_298_K_Å": {"Cs": 0.116, "V": 0.063, "N": 0.103}, "rms_displacement_along_one_axis_at_0_K_Å": {"Cs": 0.044, "V": 0.036, "N": 0.065}}, "structure": {"origin_choice": 2, "cell": {"a": 8.316}, "sites": [["Cs", "8a", 0.125, 0.125, 0.125], ["V", "8b", 0.375, 0.375, 0.375], ["N", "16d", 0.5, 0.5, 0.5]], "relaxed_in": "r²SCAN", "starting_structure": "a calculated one from the Materials Project"}, "ground_state": {"method": "r²SCAN", "program": "dft", "energy_above_hull_meV_per_atom": 0, "magnetic_order": "none"}, "notes_on_the_results": {"notes": ["The optical frequencies at Γ are without the shift of the longitudinal modes, which takes none above the highest.", "The zone's boundary is listed only where a wave doubles the cell. The softest mode there has 94% of its kinetic energy on Cs, and moves the atoms mostly across the wavevector. Cs moves furthest.", "The remaining notes are on the crystal's structure and ground state.", "At its size, the gap in r²SCAN is typically 20 to 40% too narrow, by our tests, and can be under half the real one."]}, "run_times": {"this_property": ["r²SCAN single point (8 atoms, 8×8×8 k-mesh): 15 s on 4 vCPUs (Intel Xeon).", "r²SCAN single point, 18 runs: from 12 s (8 atoms, 8×8×8 k-mesh) to 1.9 min (32 atoms, 128 k-points) on 16 vCPUs, summing to 14 min.", "r²SCAN DFPT permittivity and Born charges with their ground state (8 atoms, 7×7×7 k-mesh, further k-points of its own for the field's response): 26 s on 4 vCPUs (AMD EPYC 9R45).", "phonopy, phonon spectrum and thermal properties from given force constants (8 atoms): 2 s on 4 vCPUs (AMD EPYC).", "phonopy, phonon density of states from given force constants (8 atoms): 2 s on 4 vCPUs (AMD EPYC).", "phonopy, phonon dispersion from given force constants (8 atoms): 2 s on 4 vCPUs (AMD EPYC).", "Together these used 3.9 vCPU-hours."]}}